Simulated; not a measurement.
{"formula": "NbSbF10", "space_group": "P-1", "property": "lattice thermal conductivity", "of": {"temperature_K": 600}, "method": {"name": "the phonons' Boltzmann equation with three-phonon, four-phonon and isotope scattering, and wave-like tunnelling between branches, on forces from r²SCAN+rVV10", "program": "The DFT code, phono3py 4.13 and FourPhonon 1.3, with our own scripts for the force constants", "known_error": "In our tests near 300 K, some in PBEsol, crystals that were too anharmonic for this method or had imaginary modes came out at 0.3 to 4 times the measured value."}, "notes": ["An element's sites are numbered in the order in which the structure lists them.", "Wavevectors q are in the reciprocal axes of the conventional cell.", "The values leave out spin–orbit coupling.", "The remaining notes are on the crystal's structure and ground state.", "The gap of a halide in r²SCAN+rVV10 is typically 25 to 35% too narrow, by our tests."], "caution": "Some of these results are doubtful; see the notes after them.", "structure": {"cell": {"a": 5.526, "b": 7.083, "c": 9.166, "alpha": 87.47, "beta": 74.67, "gamma": 79.65}, "sites": [["Nb", "2i", 0.1697, 0.3588, 0.2123], ["Sb", "2i", 0.4712, 0.2316, 0.6876], ["F", "2i", 0.0309, 0.1828, 0.1393], ["F", "2i", 0.0438, 0.3344, 0.417], ["F", "2i", 0.2099, 0.4644, 0.7411], ["F", "2i", 0.2139, 0.0956, 0.6862], ["F", "2i", 0.2018, 0.5356, 0.0567], ["F", "2i", 0.2581, 0.9749, 0.3565], ["F", "2i", 0.2931, 0.5946, 0.3039], ["F", "2i", 0.435, 0.1971, 0.8955], ["F", "2i", 0.4837, 0.7017, 0.5155], ["F", "2i", 0.499, 0.7568, 0.8206]], "relaxed_in": "r²SCAN+rVV10", "starting_structure": "a calculated one from the Open Quantum Materials Database"}, "values": {"conductivity_W_per_m_K": null}, "ground_state": {"method": "r²SCAN+rVV10", "program": "dft", "energy_above_hull_meV_per_atom": 0, "magnetic_order": "none"}, "notes_on_the_results": {"notes": ["The conductivity isn't settled, since at 600 K the calculated widths of its phonons are on average 29.8% of their frequencies, counting none as over 100%, and we trust this perturbation theory only up to 8%. Without four-phonon scattering, whose calculated rates are unsure once they are so high, the mean width would be 10.1%. The fitted force constants give no imaginary phonon.", "Much of the heat would pass by tunnelling between modes, which this method overestimates in a crystal of weakly bound layers, chains or molecules. The solution itself came to 0.72 W/(m K), as a mean over directions. That and the figures below may be far off, and count as no values. In our tests, crystals that were too anharmonic mostly came out at 0.4 to 0.9 times their measured conductivities, but CuI at 4 times. The force constants were fitted to the forces in 142 randomly displaced supercells, with Born charges found by perturbation theory with r²SCAN.", "By direction, the solution came to 0.73 W/(m K) along a, 0.68 along b and 0.74 along c, and its principal values are 0.67, 0.72 and 0.76. The lowest lies 20° from b. The lowest isn't settled, since much of it is tunnelling between modes, which this method overestimates across weakly bound layers or chains. The middle principal value, 0.72, may be too high, since 90% of it is tunnelling between modes, which this method overestimates across weakly bound chains or molecules.", "The heat capacity is 2.73 MJ/(m³ K). In displacements as large as classical thermal motion's, the cubic forces are 24% of the harmonic ones. The strongest bonds set that figure, which says little of a loosely held atom. Over all the modes, most of which carry little heat, the phonons' widths are on average 29.8% of their frequencies, and would be 10.1% without four-phonon scattering. Four-phonon collisions make 55% of the scattering of those that carry the heat.", "Half of the heat is carried by phonons below 35 cm⁻¹, and nine tenths below 514, in a spectrum that reaches 777 and whose widest gap runs from 327 to 487. Half is carried by free paths of over 0.47 nm, in modes that hold 1.4% of the heat capacity. Half is carried by phonons that are faster than 1.3 km/s, and half by those that live longer than 0.37 ps. These medians follow whichever modes still carry the heat, so more scattering can raise them.", "By frequency, in steps of 100 cm⁻¹ from zero, the shares of the heat are 66, 10, 11, 1, 1, 3, 2 and 7%. By branch, counted from the lowest at each wavevector, the first 6 carry 19, 25, 11, 3, 2 and 2%, and the other 66 together 38%.", "These are the 8 modes with the largest shares of the heat on this mesh of 245 wavevectors, each with its number of equivalent wavevectors, its frequency, speed and lifetime, and their joint share: branch 2 at q = (0, 0, 1/5), ×2, 13 cm⁻¹, 2.0 km/s, 3.6 ps, 3.6%; branch 3 at q = (0, 1/7, 0), ×2, 16 cm⁻¹, 2.3 km/s, 1.9 ps, 2.2%; branch 2 at q = (0, 1/7, 0), ×2, 11 cm⁻¹, 1.6 km/s, 3.3 ps, 1.9%; branch 2 at q = (0, 1/7, −1/5), ×2, 18 cm⁻¹, 1.8 km/s, 2.5 ps, 1.8%; branch 2 at q = (1/7, 0, 1/5), ×2, 17 cm⁻¹, 1.9 km/s, 1.7 ps, 1.7%; branch 2 at q = (1/7, 1/7, 1/5), ×2, 20 cm⁻¹, 1.9 km/s, 1.8 ps, 1.7%; branch 1 at q = (0, 0, 1/5), ×2, 10 cm⁻¹, 1.4 km/s, 3.2 ps, 1.6%; branch 1 at q = (1/7, 1/7, 1/5), ×2, 16 cm⁻¹, 1.5 km/s, 2.1 ps, 1.2%. The modes nearest Γ also stand for the longer waves that the mesh misses, so their shares, and those of the lowest frequencies, depend on the mesh. The four-phonon rates are sampled at random, so the lifetime and share of a mode that is scattered mostly that way can be far off.", "It would be 22% higher without four-phonon scattering, the same with one isotope of each element, and the same by relaxation times, which treat every collision as resisting the flow. Tunnelling between modes gives 91% of it, or 0.65 W/(m K), which is left out of the shares of the heat above. In grains of 100 nm, whose walls scatter every phonon, it is 0.72 W/(m K), or 100% as much. That includes 0.65 W/(m K) of tunnelling, which was calculated again with the walls' scattering added to the modes' widths. Of the heat in those grains, tunnelling aside, half is carried below 36 cm⁻¹ and nine tenths below 540, and the lowest three branches carry 55%. Tunnelling isn't calculated again for the mean values without four-phonon scattering and with one isotope of each element, but is held at 0.65 W/(m K).", "By the fitted force constants, the lowest optical mode at Γ is 37 cm⁻¹, with 74% of its kinetic energy on F (21% on F4 and 15% on F8) and 21% on Sb; and the lowest mode of the waves that double the cell, at q = (0, 1/2, 0), is 22 cm⁻¹, moving the atoms mostly along c, with 47% of its kinetic energy on F, 31% on Nb and 23% on Sb. Under 40 cm⁻¹ the fit can be off by tens of cm⁻¹, and can hide a weak instability. A mode can be low because its atoms are heavy, so these shares needn't show which atom is held most loosely.", "At 600 K its phonons are strongly damped. Heat then also shifts their frequencies, which is left out, and can change the value by a third or more.", "A separate calculation of its harmonic spectrum, by frozen waves, found no imaginary mode at its own wavevectors."]}, "run_times": {"this_property": ["Drawing of randomly displaced supercells: 5 s on 4 vCPUs (Intel Xeon).", "r²SCAN+rVV10 single point, 144 runs: from 9 s (96 atoms, 2 k-points) to 65 s (120 atoms, 6 k-points) on 16 vCPUs, summing to 53 min.", "r²SCAN+rVV10 single point, 2 runs (72 atoms, 2 k-points): 25 s each on 4 vCPUs (Intel Xeon).", "r²SCAN DFPT permittivity and Born charges with their ground state (24 atoms, 32 k-points, further k-points of its own for the field's response): 29 s on 16 vCPUs (Intel Xeon).", "phono3py and FourPhonon, phonon Boltzmann transport with three-phonon scattering and randomly sampled four-phonon processes, after a fit of force constants to given forces (24 atoms, 245 three-phonon q-points): 22 min on 16 vCPUs (Intel Xeon).", "Together these used 20 vCPU-hours."]}}